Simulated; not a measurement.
{"formula": "CaLa3Fe", "space_group": "Pm-3m", "property": "altermagnetism and spin splitting", "method": {"name": "r²SCAN", "program": "dft", "known_error": "Its classing of a given order agreed with a second analysis for all 137 antiferromagnets in our tests, so it is as sure as the calculated order and structure."}, "notes": ["In the calculated order, spins are opposed in all of the Fe–Fe pairs at 5.58 Å and in none at 7.89 Å. The real crystal's pattern can be another.", "The remaining notes are on the crystal's structure and ground state.", "r²SCAN puts the magnetic metals Cr, Fe and Co too low in energy beside many of their compounds, so one that has been made can seem unstable, most of all where that element is among its competing phases.", "r²SCAN can give a metal moments that are too large, or that the real one lacks, and can choose the wrong order."], "values": {"is_altermagnet": false, "largest_spin_moment_within_a_sphere_μB": 1.48}, "structure": {"cell": {"a": 5.58}, "sites": [["Ca", "1a", 0, 0, 0], ["La", "3c", 0, 0.5, 0.5], ["Fe", "1b", 0.5, 0.5, 0.5]], "relaxed_in": "r²SCAN", "starting_structure": "a calculated one from the Alexandria database"}, "ground_state": {"method": "r²SCAN", "program": "dft", "energy_above_hull_meV_per_atom": 162, "magnetic_order": "antiferromagnetic"}, "notes_on_the_results": {"notes": ["It isn't an altermagnet, since a translation takes one spin's atoms to the other's, which makes the two spins' bands the same at every k-point. None of the orders that were searched is one."]}}